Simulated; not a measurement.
{"material": "TiSi on In₂AsP(110)", "family": "semiconductors under one contact", "design": {"semiconductor": "In2AsP", "face": "(110)", "contact": "TiSi"}, "name": "TiSi on In₂AsP(110)", "semiconductor": "In2AsP", "semiconductor_face": "(110)", "contact": "TiSi", "contact_structure": "FeB type", "contact_space_group": "Pnma", "spin": "none, so any magnetic order is left out", "terminating_element": null, "segregated_element": null, "method": "Periodic cells of alternating semiconductor and contact, each with two interfaces and its own orientation of the contact, which takes the strain. The learned potential PET-MAD chose each cell's endings and arrangement. Our DFT code then relaxed all but the semiconductor's middle in r²SCAN (PAW, 480 eV). A barrier joins r²SCAN's Fermi level to the bulk's HSE06 band edges through the electrostatic potential in that middle, with spin–orbit coupling in the valence edge. It and the interface energy are means of the cell's two interfaces. The interface energy is against the bulk semiconductor and the strained contact, whose strain energy is the learned potential's, at the chemical potentials given, which are in the middle of any range that is left free, and against the pure element for any added atoms. That with no reservoir has each cell at the potentials that favour it least, of those that the two crystals allow with the difference between the two mixed elements held as given. A relaxation has settled once its forces are under 0.12 eV/Å and the next step promises under 0.03 eV, or once they are under 0.35 eV/Å and two steps have gained under 0.03 eV.", "check_against_measurements": {"summary": "The calculated electron barriers were compared with 84 published values, for cleanly laid metals and a few silicides on 16 semiconductors, and their difference between two semiconductors under one contact was 0.42 eV off (root mean square), or 0.38 eV without two partly finished cases. Diamond, SiC, GaN and ZnO were then set aside, as their barriers had been 0.6 to 1.2 eV off in separate checks of changing the contact, and on the other eleven it was 0.30 eV off, against 0.58 eV for predicting none, with barriers that were 0.16 eV too low on average, and nearly 0.4 eV on ZnS, ZnTe and CdTe. The difference between two contacts on one III–V crystal was worse than predicting none, and so was that between two nitrides or other such compounds on Si or Ge. On Ge, counting a later comparison, six of the seven contacts that were calculated under 0.35 eV measure 0.49 to 0.60. The ordered alloys, InAs, GaSb, AlSb, AlP, BP, BAs, BeTe, CdSe, the polar faces of CdS, compound contacts on any of these but Si and Ge, hole barriers, interface energies and the effect of changing the face are unchecked.", "properties": {"electron barrier": {"bar": "missed, with an error in a change of 0.42 eV, against a bar of 0.40 and 1.50 for predicting no change, once two partly finished cases are counted", "least_change_taken_as_resolved": "0.45 eV"}}, "failed": {"a barrier's change between two contacts on one III–V crystal": "an error in a change of 0.22 eV, against a bar of 0.40 and 0.17 for predicting no change", "a barrier's change between two nitrides or other such compounds on Si or Ge": "an error in a change of 0.36 eV, against a bar of 0.40 and 0.26 for predicting no change"}}, "notes": ["arsenic's chemical potential is against its layers as r²SCAN relaxed them, which lie much further apart than in grey arsenic", "every interface is clean and at 0 K; the search lets the outer 3 to 4 Å of each crystal mix, which for a reactive metal can take up most or all of the contact, as that may be only 11 Å thick", "the search is short and can miss the lowest arrangement, and the barriers have no image lowering or band bending", "the k-mesh is shifted to leave out the zone's centre, so states at a band's very edge aren't sampled; a negative barrier means that the Fermi level lies in the band, and its size is rough", "VASP supplied the band edges' small steps from the k-mesh to the true extrema, and the spin–orbit shift", "the two mixed elements' chemical potentials differ as the energies of formation of InAs and InP do, or as nearly as the contact allows", "In₂AsP is an ordered crystal, which stands for the alloy with equal parts"], "caution": "Some of these results are doubtful; see the notes after them.", "electron_barrier_eV": -0.07, "hole_barrier_eV": 0.82, "hse06_band_gap_eV": 0.75, "interface_energy_J_per_m2": 0.64, "interface_energy_with_no_reservoir_J_per_m2": 1.65, "values_are": "means over the cells", "cells_without_a_result": 0, "barrier_standard_error_eV": 0.08, "barrier_standard_error_is": "from the 0.14 eV by which such a contact's cells usually scatter", "chemical_potentials_against_the_elements_eV": {"In": -0.37, "As": -0.39, "P": -0.37, "Ti": -0.8, "Si": -0.8}, "cells": [{"contact_face": "(100)", "contact_strains_percent": [-1.8, -4.5], "area_angstrom2": 51.0, "formula": "As13In24P13Si18Ti26", "electron_barrier_eV": -0.06, "hole_barrier_eV": 0.81, "interface_energy_J_per_m2": 0.65, "rough_electron_barriers_at_the_semiconductors_upper_and_lower_faces_from_the_field_in_its_middle_eV": [-0.18, 0.07], "k_mesh": [4, 4, 1], "largest_force_eV_per_angstrom": 0.098, "relaxation_settled": true, "thickest_mixed_layer_angstrom": 1.6, "contact_atoms": 44, "contact_atoms_over_3.6_angstrom_from_the_semiconductors": 25, "structure_from_the_learned_potential": {"lattice_angstrom": [[0.0, 6.001, 0.0], [-8.496, 0.0, 0.0], [3.513, 2.527, 37.77]], "species": ["Si", "Si", "Si", "Si", "Si", "Si", "Ti", "Ti", "Ti", "Ti", "Ti", "Ti", "P", "As", "As", "In", "Ti", "In", "In", "P", "In", "P", "In", "As", "As", "In", "In", "In", "P", "In", "P", "As", "As", "In", "In", "In", "P", "In", "P", "As", "As", "In", "In", "In", "P", "In", "P", "In", "As", "In", "As", "P", "In", "P", "In", "In", "In", "As", "Ti", "As", "In", "P", "As", "P", "Ti", "Ti", "Ti", "Ti", "Ti", "Ti", "Si", "Si", "Si", "Si", "Si", "Si", "Ti", "Ti", "Ti", "Ti", "Ti", "Ti", "Si", "Si", "Si", "Si", "Si", "Si", "Ti", "Ti", "Ti", "Ti", "Ti", "Ti"], "cartesian_positions_angstrom": [[-0.144, 1.998, -14.665], [-2.979, 5.995, -14.658], [-5.812, 3.996, -14.653], [-0.732, 5.827, -14.015], [-3.564, 3.82, -14.006], [-6.398, 1.826, -13.988], [-2.206, 1.912, -13.196], [-5.044, 5.913, -13.188], [-7.883, 3.914, -13.181], [-2.212, 4.916, -12.209], [-7.912, 0.952, -12.184], [-5.053, 2.957, -12.173], [-0.778, 2.916, -11.435], [-3.686, 0.931, -11.322], [-6.468, 4.967, -11.285], [-0.313, 5.023, -9.943], [-1.762, 1.395, -9.925], [-6.493, 2.043, -9.877], [-3.971, 4.341, -9.828], [-2.149, 1.613, -7.515], [-4.197, 5.952, -7.513], [-6.329, 1.444, -7.394], [-0.024, 0.087, -7.357], [-4.248, 4.501, -5.309], [-8.496, 4.501, -5.309], [-6.372, 2.953, -5.309], [-2.124, 2.953, -5.309], [-4.248, 0.047, -3.186], [-6.372, 1.5, -3.186], [-8.496, 0.047, -3.186], [-2.124, 1.5, -3.186], [-4.248, 4.501, -1.062], [-8.496, 4.501, -1.062], [-6.372, 2.953, -1.062], [-2.124, 2.953, -1.062], [-4.248, 0.047, 1.062], [-6.372, 1.5, 1.062], [-8.496, 0.047, 1.062], [-2.124, 1.5, 1.062], [-4.248, 4.501, 3.186], [-8.496, 4.501, 3.186], [-6.372, 2.953, 3.186], [-2.124, 2.953, 3.186], [-4.248, 0.047, 5.309], [-6.372, 1.5, 5.309], [-8.496, 0.047, 5.309], [-2.124, 1.5, 5.309], [-6.445, 3.055, 7.316], [-4.216, 4.438, 7.407], [-2.08, 2.909, 7.458], [-0.04, 4.598, 7.536], [-6.406, 1.507, 9.315], [-4.333, 6.002, 9.453], [-2.206, 1.539, 9.766], [-0.01, 0.072, 9.852], [-1.464, 3.832, 10.97], [-5.595, 2.661, 11.405], [-4.916, 5.128, 12.014], [-3.202, 1.141, 12.181], [-8.034, 2.897, 12.701], [-7.471, 5.754, 12.802], [-1.67, 5.746, 13.136], [-2.546, 3.222, 13.533], [-5.067, 1.448, 13.843], [-3.732, 5.434, 14.49], [-0.827, 1.524, 14.514], [-6.455, 3.383, 14.587], [-0.771, 4.466, 15.13], [-6.465, 0.43, 15.537], [-3.693, 2.423, 15.571], [-2.316, 0.54, 16.35], [-7.986, 2.558, 16.373], [-5.122, 4.514, 16.39], [-0.066, 0.32, 16.888], [-2.824, 4.351, 16.92], [-5.742, 2.343, 17.026], [-7.197, 4.443, 17.888], [-4.344, 0.418, 17.89], [-1.529, 2.42, 17.882], [-7.218, 1.406, 18.827], [-4.336, 3.438, 18.827], [-1.516, 5.438, 18.82], [-5.712, 5.343, 19.751], [-2.879, 1.347, 19.753], [-0.051, 3.344, 19.743], [-7.973, 5.528, 20.354], [-5.142, 1.539, 20.335], [-2.303, 3.54, 20.348], [-6.498, 3.446, 21.259], [-3.659, 5.452, 21.257], [-0.831, 1.446, 21.257], [-6.494, 0.45, 22.21], [-3.662, 2.451, 22.216], [-0.836, 4.446, 22.223]]}, "structure_relaxed_in_r2scan": {"lattice_angstrom": [[0.0, 6.001, 0.0], [-8.496, 0.0, 0.0], [3.485, 2.546, 37.764]], "species": ["Si", "Si", "Si", "Si", "Si", "Si", "Ti", "Ti", "Ti", "Ti", "Ti", "Ti", "P", "As", "As", "In", "Ti", "In", "In", "P", "In", "P", "In", "As", "As", "In", "In", "In", "P", "In", "P", "As", "As", "In", "In", "In", "P", "In", "P", "As", "As", "In", "In", "In", "P", "In", "P", "In", "As", "In", "As", "P", "In", "P", "In", "In", "In", "As", "Ti", "As", "In", "P", "As", "P", "Ti", "Ti", "Ti", "Ti", "Ti", "Ti", "Si", "Si", "Si", "Si", "Si", "Si", "Ti", "Ti", "Ti", "Ti", "Ti", "Ti", "Si", "Si", "Si", "Si", "Si", "Si", "Ti", "Ti", "Ti", "Ti", "Ti", "Ti"], "cartesian_positions_angstrom": [[-0.12, 1.977, -14.693], [-2.962, 5.969, -14.687], [-5.788, 3.961, -14.689], [-0.724, 5.818, -14.018], [-3.552, 3.802, -14.019], [-6.385, 1.801, -13.992], [-2.191, 1.901, -13.233], [-5.03, 5.88, -13.22], [-7.857, 3.914, -13.233], [-2.188, 4.88, -12.202], [-7.895, 0.939, -12.179], [-5.048, 2.928, -12.18], [-0.732, 2.906, -11.47], [-3.671, 0.921, -11.33], [-6.445, 4.941, -11.238], [-0.324, 5.024, -9.957], [-1.746, 1.418, -9.943], [-6.495, 1.999, -9.87], [-3.937, 4.373, -9.836], [-2.179, 1.619, -7.488], [-4.221, 5.951, -7.519], [-6.362, 1.434, -7.373], [-0.063, 0.083, -7.374], [-4.248, 4.501, -5.309], [-8.496, 4.501, -5.309], [-6.372, 2.953, -5.309], [-2.124, 2.953, -5.309], [-4.248, 0.047, -3.186], [-6.372, 1.5, -3.186], [-8.496, 0.047, -3.186], [-2.124, 1.5, -3.186], [-4.248, 4.501, -1.062], [-8.496, 4.501, -1.062], [-6.372, 2.953, -1.062], [-2.124, 2.953, -1.062], [-4.248, 0.047, 1.062], [-6.372, 1.5, 1.062], [-8.496, 0.047, 1.062], [-2.124, 1.5, 1.062], [-4.248, 4.501, 3.186], [-8.496, 4.501, 3.186], [-6.372, 2.953, 3.186], [-2.124, 2.953, 3.186], [-4.248, 0.047, 5.309], [-6.372, 1.5, 5.309], [-8.496, 0.047, 5.309], [-2.124, 1.5, 5.309], [-6.421, 3.063, 7.321], [-4.183, 4.424, 7.379], [-2.036, 2.902, 7.477], [-0.008, 4.616, 7.543], [-6.301, 1.485, 9.285], [-4.217, 5.987, 9.444], [-2.13, 1.539, 9.771], [0.094, 0.094, 9.898], [-1.642, 3.945, 10.914], [-5.667, 2.644, 11.44], [-4.873, 5.101, 11.967], [-3.172, 1.159, 12.211], [-8.087, 2.928, 12.663], [-7.461, 5.749, 12.817], [-1.646, 5.743, 13.175], [-2.554, 3.243, 13.563], [-5.083, 1.437, 13.829], [-3.725, 5.433, 14.488], [-0.87, 1.553, 14.527], [-6.491, 3.368, 14.552], [-0.852, 4.459, 15.247], [-6.465, 0.462, 15.56], [-3.711, 2.391, 15.594], [-2.328, 0.524, 16.379], [-7.998, 2.562, 16.38], [-5.14, 4.513, 16.364], [-0.078, 0.332, 16.905], [-2.861, 4.344, 16.957], [-5.763, 2.366, 17.046], [-7.204, 4.458, 17.879], [-4.378, 0.424, 17.882], [-1.541, 2.427, 17.876], [-7.23, 1.418, 18.854], [-4.364, 3.445, 18.86], [-1.53, 5.445, 18.851], [-5.73, 5.347, 19.742], [-2.897, 1.35, 19.735], [-0.066, 3.351, 19.737], [-7.982, 5.527, 20.36], [-5.151, 1.531, 20.338], [-2.313, 3.534, 20.348], [-6.503, 3.446, 21.219], [-3.672, 5.448, 21.213], [-0.846, 1.446, 21.22], [-6.501, 0.444, 22.211], [-3.667, 2.438, 22.218], [-0.848, 4.433, 22.226]]}}, {"contact_face": "(100)", "contact_strains_percent": [4.2, 1.2], "area_angstrom2": 76.5, "formula": "As21In39P22Si40Ti50", "electron_barrier_eV": -0.05, "hole_barrier_eV": 0.8, "interface_energy_J_per_m2": 0.44, "rough_electron_barriers_at_the_semiconductors_upper_and_lower_faces_from_the_field_in_its_middle_eV": [-0.12, 0.03], "k_mesh": [4, 4, 1], "largest_force_eV_per_angstrom": 0.081, "relaxation_settled": true, "thickest_mixed_layer_angstrom": 1.5, "contact_atoms": 90, "contact_atoms_over_3.6_angstrom_from_the_semiconductors": 63, "structure_from_the_learned_potential": {"lattice_angstrom": [[4.248, 6.001, 0.0], [-8.496, 6.001, 0.0], [-1.3, -0.939, 46.237]], "species": ["Ti", "Ti", "Ti", "Ti", "Si", "Si", "Si", "Si", "Si", "Si", "Si", "Si", "Ti", "Ti", "Ti", "Ti", "Ti", "Ti", "Ti", "Ti", "As", "As", "As", "P", "In", "P", "In", "Ti", "In", "In", "In", "P", "P", "As", "As", "In", "In", "As", "In", "In", "In", "In", "P", "P", "P", "As", "As", "As", "In", "In", "In", "In", "P", "In", "P", "In", "P", "As", "As", "As", "In", "In", "In", "In", "P", "In", "P", "In", "P", "As", "As", "As", "In", "In", "In", "In", "P", "In", "P", "In", "P", "In", "In", "As", "As", "In", "As", "P", "In", "In", "P", "In", "P", "In", "In", "In", "As", "Ti", "In", "As", "As", "P", "P", "P", "Ti", "Ti", "Ti", "Ti", "Ti", "Ti", "Ti", "Ti", "Si", "Si", "Si", "Si", "Si", "Si", "Si", "Si", "Ti", "Ti", "Ti", "Ti", "Ti", "Ti", "Ti", "Ti", "Si", "Si", "Si", "Si", "Si", "Si", "Si", "Si", "Ti", "Ti", "Ti", "Ti", "Ti", "Ti", "Ti", "Ti", "Si", "Si", "Si", "Si", "Si", "Si", "Si", "Si", "Ti", "Ti", "Ti", "Ti", "Ti", "Ti", "Ti", "Ti", "Si", "Si", "Si", "Si", "Si", "Si", "Si", "Si", "Ti", "Ti", "Ti", "Ti"], "cartesian_positions_angstrom": [[-0.844, 4.457, -18.113], [1.31, 7.507, -18.113], [-2.938, 10.483, -18.064], [-5.068, 7.463, -18.054], [-2.894, 5.911, -17.278], [3.489, 5.905, -17.268], [-0.749, 8.937, -17.248], [1.403, 2.957, -17.222], [1.201, 5.322, -16.788], [-0.886, 2.262, -16.687], [-3.008, 8.283, -16.656], [-5.143, 5.25, -16.584], [-7.185, 6.713, -15.973], [-0.813, 6.687, -15.94], [-2.903, 3.687, -15.839], [-5.096, 9.796, -15.661], [0.126, 3.897, -15.01], [2.29, 6.681, -14.969], [-3.878, 6.686, -14.881], [-1.942, 9.692, -14.774], [0.174, 8.121, -14.051], [-3.845, 11.519, -13.991], [-1.866, 5.336, -13.957], [1.971, 4.64, -13.606], [-6.407, 8.007, -13.596], [-3.687, 8.551, -13.43], [-1.215, 2.798, -12.895], [0.364, 5.87, -12.53], [-4.871, 5.277, -12.311], [-1.779, 7.727, -11.907], [-4.26, 11.95, -11.345], [-6.341, 7.24, -11.236], [2.031, 7.242, -11.225], [-0.012, 4.669, -9.968], [-4.174, 4.559, -9.722], [1.978, 3.011, -9.453], [-2.064, 3.043, -9.397], [-4.255, 10.314, -9.381], [-2.01, 8.977, -9.345], [0.039, 5.954, -7.567], [-4.276, 6.05, -7.488], [-0.008, 0.051, -7.398], [-6.405, 7.498, -7.394], [2.124, 7.488, -7.381], [-2.082, 7.409, -7.372], [-4.248, 4.501, -5.309], [-4.248, 10.502, -5.309], [0.0, 4.501, -5.309], [-2.124, 8.954, -5.309], [-6.372, 8.954, -5.309], [-2.124, 2.953, -5.309], [-4.248, 6.048, -3.186], [-2.124, 7.501, -3.186], [0.0, 0.047, -3.186], [-6.372, 7.501, -3.186], [0.0, 6.048, -3.186], [-2.124, 1.5, -3.186], [-4.248, 4.501, -1.062], [-4.248, 10.502, -1.062], [0.0, 4.501, -1.062], [-2.124, 8.954, -1.062], [-6.372, 8.954, -1.062], [-2.124, 2.953, -1.062], [-4.248, 6.048, 1.062], [-2.124, 7.501, 1.062], [0.0, 0.047, 1.062], [-6.372, 7.501, 1.062], [0.0, 6.048, 1.062], [-2.124, 1.5, 1.062], [-4.248, 4.501, 3.186], [-4.248, 10.502, 3.186], [0.0, 4.501, 3.186], [-2.124, 8.954, 3.186], [-6.372, 8.954, 3.186], [-2.124, 2.953, 3.186], [-4.248, 6.048, 5.309], [-2.124, 7.501, 5.309], [0.0, 0.047, 5.309], [-6.372, 7.501, 5.309], [0.0, 6.048, 5.309], [-2.124, 1.5, 5.309], [-2.098, 3.049, 7.298], [-2.14, 8.956, 7.42], [-4.271, 10.478, 7.452], [-4.269, 4.501, 7.458], [-6.39, 8.92, 7.46], [0.034, 4.535, 7.479], [-2.158, 1.617, 9.35], [-0.09, 0.071, 9.542], [-4.302, 6.065, 9.545], [-2.142, 7.472, 9.534], [0.03, 6.095, 9.593], [-6.407, 7.503, 9.697], [-2.268, 3.269, 11.371], [-4.975, 10.169, 11.748], [-2.048, 8.078, 12.018], [-4.304, 5.068, 12.081], [-6.47, 6.738, 12.121], [1.033, 5.68, 12.206], [-0.039, 2.098, 12.395], [-1.242, 5.031, 13.492], [0.979, 8.073, 13.547], [-5.263, 8.142, 13.581], [-3.203, 11.067, 13.597], [-1.05, 9.667, 14.152], [-3.34, 6.505, 14.155], [3.241, 6.611, 14.235], [1.064, 3.43, 14.24], [-0.022, 6.554, 15.239], [-4.26, 9.594, 15.265], [-2.161, 3.507, 15.304], [-6.384, 6.56, 15.32], [-2.063, 7.997, 15.918], [2.184, 4.997, 15.976], [-4.181, 4.995, 16.002], [0.065, 1.989, 16.059], [-0.06, 4.335, 16.632], [-4.292, 7.339, 16.635], [-2.17, 10.326, 16.643], [2.057, 7.313, 16.656], [-0.017, 8.781, 17.439], [-2.127, 5.805, 17.44], [-6.365, 8.805, 17.456], [-4.256, 11.779, 17.46], [-5.311, 5.795, 18.447], [-1.065, 2.79, 18.461], [-3.183, 8.788, 18.444], [1.058, 5.777, 18.459], [-3.259, 4.339, 19.264], [-7.5, 7.339, 19.274], [-1.135, 7.34, 19.271], [-5.379, 10.34, 19.283], [-3.109, 10.987, 19.86], [1.132, 7.987, 19.857], [-5.234, 7.989, 19.86], [-0.994, 4.989, 19.86], [-1.053, 9.534, 20.686], [3.195, 6.535, 20.688], [-3.179, 6.533, 20.685], [1.068, 3.532, 20.687], [-6.364, 6.535, 21.684], [-2.119, 3.532, 21.681], [-4.24, 9.534, 21.685], [0.006, 6.534, 21.682], [-4.178, 4.99, 22.504], [0.074, 1.987, 22.51], [-2.055, 7.99, 22.505], [2.197, 4.988, 22.508], [-2.195, 10.342, 23.096], [2.054, 7.34, 23.093], [-4.321, 7.342, 23.096], [-0.072, 4.34, 23.091], [-0.007, 8.794, 23.909], [-4.252, 11.792, 23.922], [-2.132, 5.792, 23.913], [-6.376, 8.793, 23.924], [-5.317, 5.794, 24.918], [-1.062, 2.79, 24.915], [-3.197, 8.793, 24.918], [1.058, 5.786, 24.914], [-3.263, 4.342, 25.736], [-7.499, 7.334, 25.743], [-1.138, 7.343, 25.731], [-5.374, 10.343, 25.747], [-3.108, 10.988, 26.341], [1.135, 7.988, 26.301], [-5.24, 7.99, 26.347], [-0.995, 4.993, 26.318], [-1.062, 9.526, 27.152], [3.201, 6.545, 27.151], [-3.179, 6.541, 27.153], [1.069, 3.527, 27.135]]}, "structure_relaxed_in_r2scan": {"lattice_angstrom": [[4.248, 6.001, 0.0], [-8.496, 6.001, 0.0], [-1.307, -0.951, 46.135]], "species": ["Ti", "Ti", "Ti", "Ti", "Si", "Si", "Si", "Si", "Si", "Si", "Si", "Si", "Ti", "Ti", "Ti", "Ti", "Ti", "Ti", "Ti", "Ti", "As", "As", "As", "P", "In", "P", "In", "Ti", "In", "In", "In", "P", "P", "As", "As", "In", "In", "As", "In", "In", "In", "In", "P", "P", "P", "As", "As", "As", "In", "In", "In", "In", "P", "In", "P", "In", "P", "As", "As", "As", "In", "In", "In", "In", "P", "In", "P", "In", "P", "As", "As", "As", "In", "In", "In", "In", "P", "In", "P", "In", "P", "In", "In", "As", "As", "In", "As", "P", "In", "In", "P", "In", "P", "In", "In", "In", "As", "Ti", "In", "As", "As", "P", "P", "P", "Ti", "Ti", "Ti", "Ti", "Ti", "Ti", "Ti", "Ti", "Si", "Si", "Si", "Si", "Si", "Si", "Si", "Si", "Ti", "Ti", "Ti", "Ti", "Ti", "Ti", "Ti", "Ti", "Si", "Si", "Si", "Si", "Si", "Si", "Si", "Si", "Ti", "Ti", "Ti", "Ti", "Ti", "Ti", "Ti", "Ti", "Si", "Si", "Si", "Si", "Si", "Si", "Si", "Si", "Ti", "Ti", "Ti", "Ti", "Ti", "Ti", "Ti", "Ti", "Si", "Si", "Si", "Si", "Si", "Si", "Si", "Si", "Ti", "Ti", "Ti", "Ti"], "cartesian_positions_angstrom": [[-0.828, 4.473, -18.084], [1.322, 7.523, -18.082], [-2.929, 10.495, -18.017], [-5.055, 7.469, -18.017], [-2.882, 5.929, -17.268], [3.479, 5.925, -17.265], [-0.744, 8.956, -17.25], [1.401, 2.965, -17.219], [1.202, 5.334, -16.782], [-0.87, 2.279, -16.679], [-2.985, 8.279, -16.668], [-5.124, 5.267, -16.57], [-7.202, 6.707, -15.973], [-0.802, 6.718, -15.918], [-2.895, 3.712, -15.815], [-5.117, 9.798, -15.674], [0.147, 3.92, -15.002], [2.299, 6.718, -14.959], [-3.86, 6.72, -14.872], [-1.926, 9.713, -14.791], [0.183, 8.148, -14.027], [-3.82, 11.55, -13.964], [-1.868, 5.354, -13.945], [2.008, 4.68, -13.601], [-6.456, 8.028, -13.58], [-3.768, 8.649, -13.468], [-1.139, 2.837, -12.882], [0.348, 5.878, -12.551], [-4.871, 5.254, -12.326], [-1.898, 7.663, -12.003], [-4.246, 11.974, -11.307], [-6.321, 7.234, -11.229], [2.042, 7.246, -11.254], [-0.028, 4.658, -9.951], [-4.212, 4.53, -9.731], [1.974, 3.006, -9.458], [-2.086, 3.029, -9.416], [-4.248, 10.288, -9.381], [-2.018, 8.909, -9.399], [0.032, 5.953, -7.575], [-4.287, 6.029, -7.511], [-0.005, 0.038, -7.417], [-6.408, 7.495, -7.388], [2.125, 7.481, -7.384], [-2.097, 7.4, -7.37], [-4.248, 4.501, -5.309], [-4.248, 10.502, -5.309], [0.0, 4.501, -5.309], [-2.124, 8.954, -5.309], [-6.372, 8.954, -5.309], [-2.124, 2.953, -5.309], [-4.248, 6.048, -3.186], [-2.124, 7.501, -3.186], [0.0, 0.047, -3.186], [-6.372, 7.501, -3.186], [0.0, 6.048, -3.186], [-2.124, 1.5, -3.186], [-4.248, 4.501, -1.062], [-4.248, 10.502, -1.062], [0.0, 4.501, -1.062], [-2.124, 8.954, -1.062], [-6.372, 8.954, -1.062], [-2.124, 2.953, -1.062], [-4.248, 6.048, 1.062], [-2.124, 7.501, 1.062], [0.0, 0.047, 1.062], [-6.372, 7.501, 1.062], [0.0, 6.048, 1.062], [-2.124, 1.5, 1.062], [-4.248, 4.501, 3.186], [-4.248, 10.502, 3.186], [0.0, 4.501, 3.186], [-2.124, 8.954, 3.186], [-6.372, 8.954, 3.186], [-2.124, 2.953, 3.186], [-4.248, 6.048, 5.309], [-2.124, 7.501, 5.309], [0.0, 0.047, 5.309], [-6.372, 7.501, 5.309], [0.0, 6.048, 5.309], [-2.124, 1.5, 5.309], [-2.101, 3.042, 7.316], [-2.147, 8.963, 7.429], [-4.273, 10.502, 7.45], [-4.272, 4.504, 7.441], [-6.389, 8.932, 7.468], [0.028, 4.536, 7.462], [-2.18, 1.6, 9.355], [-0.083, 0.09, 9.578], [-4.304, 6.072, 9.549], [-2.146, 7.476, 9.517], [0.015, 6.054, 9.63], [-6.388, 7.525, 9.685], [-2.311, 3.229, 11.38], [-5.024, 10.243, 11.821], [-2.036, 8.15, 11.996], [-4.304, 5.02, 12.054], [-6.509, 6.782, 12.127], [0.968, 5.667, 12.259], [-0.071, 2.127, 12.356], [-1.266, 5.039, 13.549], [0.964, 8.054, 13.581], [-5.261, 8.134, 13.618], [-3.185, 11.091, 13.633], [-1.042, 9.644, 14.206], [-3.34, 6.522, 14.21], [3.235, 6.635, 14.272], [1.075, 3.416, 14.286], [-0.008, 6.538, 15.297], [-4.231, 9.586, 15.296], [-2.161, 3.489, 15.335], [-6.378, 6.559, 15.354], [-2.061, 7.996, 15.957], [2.197, 4.991, 16.002], [-4.168, 4.987, 16.03], [0.074, 1.978, 16.104], [-0.049, 4.32, 16.677], [-4.282, 7.326, 16.679], [-2.151, 10.324, 16.689], [2.076, 7.302, 16.708], [-0.0, 8.778, 17.466], [-2.126, 5.799, 17.468], [-6.361, 8.8, 17.48], [-4.244, 11.772, 17.479], [-5.297, 5.788, 18.492], [-1.058, 2.788, 18.503], [-3.172, 8.785, 18.483], [1.065, 5.769, 18.494], [-3.247, 4.33, 19.279], [-7.495, 7.334, 19.285], [-1.123, 7.332, 19.28], [-5.373, 10.337, 19.289], [-3.11, 10.988, 19.872], [1.132, 7.984, 19.873], [-5.235, 7.991, 19.873], [-0.995, 4.99, 19.876], [-1.053, 9.535, 20.669], [3.198, 6.532, 20.676], [-3.178, 6.535, 20.67], [1.072, 3.531, 20.677], [-6.365, 6.536, 21.693], [-2.119, 3.533, 21.691], [-4.242, 9.539, 21.696], [0.004, 6.536, 21.696], [-4.18, 4.992, 22.485], [0.075, 1.985, 22.491], [-2.057, 7.992, 22.484], [2.197, 4.987, 22.491], [-2.189, 10.337, 23.076], [2.062, 7.332, 23.072], [-4.314, 7.336, 23.077], [-0.064, 4.332, 23.074], [0.003, 8.786, 23.858], [-4.246, 11.789, 23.875], [-2.121, 5.79, 23.862], [-6.37, 8.79, 23.882], [-5.314, 5.79, 24.893], [-1.059, 2.783, 24.886], [-3.189, 8.792, 24.894], [1.064, 5.785, 24.886], [-3.251, 4.338, 25.674], [-7.492, 7.325, 25.696], [-1.128, 7.338, 25.677], [-5.37, 10.338, 25.697], [-3.112, 10.987, 26.288], [1.131, 7.991, 26.246], [-5.238, 7.988, 26.294], [-0.989, 4.989, 26.26], [-1.062, 9.536, 27.067], [3.187, 6.553, 27.069], [-3.176, 6.538, 27.073], [1.065, 3.528, 27.047]]}}, {"contact_face": "(011)", "contact_strains_percent": [-2.1, -2.8], "area_angstrom2": 76.5, "formula": "As18In37P25Si32Ti40", "electron_barrier_eV": -0.1, "hole_barrier_eV": 0.85, "interface_energy_J_per_m2": 0.82, "rough_electron_barriers_at_the_semiconductors_upper_and_lower_faces_from_the_field_in_its_middle_eV": [-0.04, -0.17], "k_mesh": [4, 2, 1], "largest_force_eV_per_angstrom": 0.045, "relaxation_settled": true, "thickest_mixed_layer_angstrom": 0.4, "contact_atoms": 72, "contact_atoms_over_3.6_angstrom_from_the_semiconductors": 46, "structure_from_the_learned_potential": {"lattice_angstrom": [[0.0, 6.001, 0.0], [-12.744, 0.0, 0.0], [-0.343, 0.137, 40.749]], "species": ["Ti", "Ti", "Ti", "Ti", "Si", "Si", "Si", "Si", "Si", "Si", "Si", "Si", "Ti", "Ti", "Ti", "Ti", "Ti", "Ti", "P", "Ti", "Ti", "P", "P", "P", "P", "As", "In", "As", "As", "In", "In", "In", "In", "In", "In", "P", "P", "P", "As", "As", "As", "In", "In", "In", "In", "P", "In", "P", "In", "P", "As", "As", "As", "In", "In", "In", "In", "P", "In", "P", "In", "P", "As", "As", "As", "In", "In", "In", "In", "P", "In", "P", "In", "P", "As", "In", "As", "In", "As", "In", "In", "In", "P", "P", "In", "P", "As", "As", "In", "As", "In", "In", "In", "In", "In", "P", "P", "P", "P", "P", "Ti", "Ti", "Ti", "Ti", "Ti", "Ti", "Ti", "Ti", "Si", "Si", "Si", "Si", "Si", "Si", "Si", "Si", "Ti", "Ti", "Ti", "Ti", "Ti", "Ti", "Ti", "Ti", "Si", "Si", "Si", "Si", "Si", "Si", "Si", "Si", "Ti", "Ti", "Ti", "Ti", "Ti", "Ti", "Ti", "Ti", "Si", "Si", "Si", "Si", "Si", "Si", "Si", "Si", "Ti", "Ti", "Ti", "Ti"], "cartesian_positions_angstrom": [[-0.442, 0.286, -15.554], [-12.218, 3.342, -15.546], [-6.762, 0.324, -15.563], [-5.832, 3.284, -15.556], [-4.491, 5.222, -14.708], [-8.149, 2.202, -14.713], [-10.9, 5.298, -14.697], [-1.68, 2.28, -14.64], [-7.609, 4.439, -14.158], [-4.986, 1.414, -14.009], [-11.647, 1.497, -13.924], [-1.126, 4.514, -13.827], [-2.762, 0.339, -13.353], [-9.869, 3.293, -13.331], [-3.541, 3.317, -13.254], [-9.001, 0.342, -13.107], [-6.741, 2.49, -12.605], [-5.887, 5.384, -12.554], [-10.992, 5.126, -12.361], [-12.468, 3.289, -11.95], [-0.283, 0.257, -11.933], [-1.905, 2.058, -11.826], [-8.136, 4.35, -11.821], [-10.761, 1.615, -11.647], [-7.366, 0.703, -11.171], [-4.904, 3.489, -11.069], [-3.715, 5.946, -10.554], [-0.32, 4.727, -9.766], [-8.59, 4.349, -9.448], [-6.744, 2.52, -9.408], [-2.493, 3.137, -9.404], [-10.83, 3.032, -9.387], [-4.092, 5.9, -7.614], [-0.05, 0.052, -7.426], [-8.509, 0.046, -7.419], [-10.673, 1.459, -7.401], [-2.126, 1.554, -7.401], [-6.281, 1.311, -7.295], [-8.496, 4.501, -5.309], [-4.248, 4.501, -5.309], [-12.744, 4.501, -5.309], [-10.62, 2.953, -5.309], [-6.372, 2.953, -5.309], [-2.124, 2.953, -5.309], [-8.496, 0.047, -3.186], [-10.62, 1.5, -3.186], [-4.248, 0.047, -3.186], [-6.372, 1.5, -3.186], [-12.744, 0.047, -3.186], [-2.124, 1.5, -3.186], [-8.496, 4.501, -1.062], [-4.248, 4.501, -1.062], [-12.744, 4.501, -1.062], [-10.62, 2.953, -1.062], [-6.372, 2.953, -1.062], [-2.124, 2.953, -1.062], [-8.496, 0.047, 1.062], [-10.62, 1.5, 1.062], [-4.248, 0.047, 1.062], [-6.372, 1.5, 1.062], [-12.744, 0.047, 1.062], [-2.124, 1.5, 1.062], [-8.496, 4.501, 3.186], [-4.248, 4.501, 3.186], [-12.744, 4.501, 3.186], [-10.62, 2.953, 3.186], [-6.372, 2.953, 3.186], [-2.124, 2.953, 3.186], [-8.496, 0.047, 5.309], [-10.62, 1.5, 5.309], [-4.248, 0.047, 5.309], [-6.372, 1.5, 5.309], [-12.744, 0.047, 5.309], [-2.124, 1.5, 5.309], [-8.492, 4.421, 7.343], [-10.651, 2.949, 7.423], [-0.024, 4.502, 7.444], [-6.331, 2.935, 7.444], [-4.233, 4.513, 7.457], [-2.141, 2.932, 7.471], [-8.511, 6.011, 9.375], [-0.038, 0.133, 9.498], [-6.396, 1.42, 9.545], [-10.604, 1.487, 9.555], [-4.239, 0.026, 9.61], [-2.15, 1.544, 9.686], [-8.418, 4.53, 11.506], [-4.293, 4.233, 11.579], [-10.606, 3.074, 11.577], [-12.706, 4.614, 11.607], [-6.444, 2.71, 11.753], [-1.977, 2.948, 11.915], [-8.816, 0.273, 13.499], [-4.993, 5.144, 13.897], [-11.999, 5.43, 14.016], [-2.248, 0.131, 14.213], [-6.013, 1.604, 14.216], [-10.942, 2.922, 14.238], [-7.392, 4.256, 14.508], [-1.732, 2.291, 14.56], [-3.959, 1.296, 15.636], [-10.355, 1.134, 15.7], [-9.419, 4.162, 15.698], [-2.895, 4.226, 15.715], [-7.103, 0.233, 16.161], [-12.614, 3.136, 16.162], [-6.182, 3.212, 16.265], [-0.825, 0.318, 16.28], [-4.809, 5.185, 17.021], [-8.492, 2.135, 17.027], [-11.287, 5.124, 17.081], [-2.169, 2.191, 17.181], [-11.762, 1.329, 17.758], [-1.523, 4.354, 17.765], [-5.375, 1.32, 17.766], [-7.96, 4.315, 17.771], [-9.408, 0.24, 18.538], [-10.308, 3.242, 18.554], [-3.96, 3.293, 18.558], [-3.023, 0.244, 18.566], [-12.568, 5.32, 19.321], [-6.185, 5.306, 19.262], [-0.758, 2.309, 19.308], [-7.146, 2.294, 19.279], [-4.787, 1.243, 20.093], [-11.15, 1.238, 20.094], [-2.177, 4.236, 20.095], [-8.546, 4.232, 20.089], [-11.722, 3.412, 20.735], [-5.366, 3.413, 20.734], [-1.616, 0.412, 20.743], [-7.978, 0.405, 20.73], [-3.954, 5.339, 21.539], [-10.32, 5.336, 21.543], [-3.008, 2.34, 21.554], [-9.38, 2.337, 21.546], [-12.577, 1.388, 22.255], [-6.198, 1.384, 22.259], [-0.768, 4.379, 22.26], [-7.134, 4.391, 22.252], [-4.757, 3.314, 23.069], [-11.156, 3.301, 23.07], [-2.191, 0.304, 23.073], [-8.574, 0.318, 23.08], [-11.712, 5.494, 23.692], [-5.326, 5.488, 23.7], [-1.625, 2.484, 23.733], [-7.993, 2.495, 23.696], [-3.934, 1.424, 24.56], [-10.368, 1.426, 24.624], [-2.974, 4.422, 24.619], [-9.409, 4.418, 24.539]]}, "structure_relaxed_in_r2scan": {"lattice_angstrom": [[0.0, 6.001, 0.0], [-12.744, 0.0, 0.0], [-0.334, 0.158, 40.811]], "species": ["Ti", "Ti", "Ti", "Ti", "Si", "Si", "Si", "Si", "Si", "Si", "Si", "Si", "Ti", "Ti", "Ti", "Ti", "Ti", "Ti", "P", "Ti", "Ti", "P", "P", "P", "P", "As", "In", "As", "As", "In", "In", "In", "In", "In", "In", "P", "P", "P", "As", "As", "As", "In", "In", "In", "In", "P", "In", "P", "In", "P", "As", "As", "As", "In", "In", "In", "In", "P", "In", "P", "In", "P", "As", "As", "As", "In", "In", "In", "In", "P", "In", "P", "In", "P", "As", "In", "As", "In", "As", "In", "In", "In", "P", "P", "In", "P", "As", "As", "In", "As", "In", "In", "In", "In", "In", "P", "P", "P", "P", "P", "Ti", "Ti", "Ti", "Ti", "Ti", "Ti", "Ti", "Ti", "Si", "Si", "Si", "Si", "Si", "Si", "Si", "Si", "Ti", "Ti", "Ti", "Ti", "Ti", "Ti", "Ti", "Ti", "Si", "Si", "Si", "Si", "Si", "Si", "Si", "Si", "Ti", "Ti", "Ti", "Ti", "Ti", "Ti", "Ti", "Ti", "Si", "Si", "Si", "Si", "Si", "Si", "Si", "Si", "Ti", "Ti", "Ti", "Ti"], "cartesian_positions_angstrom": [[-0.447, 0.25, -15.573], [-12.22, 3.292, -15.57], [-6.783, 0.278, -15.6], [-5.829, 3.25, -15.579], [-4.485, 5.175, -14.748], [-8.153, 2.187, -14.758], [-10.9, 5.241, -14.736], [-1.722, 2.241, -14.711], [-7.619, 4.418, -14.164], [-4.989, 1.359, -14.074], [-11.627, 1.439, -13.932], [-1.151, 4.436, -13.849], [-2.739, 0.328, -13.41], [-9.868, 3.258, -13.315], [-3.584, 3.26, -13.295], [-8.981, 0.327, -13.147], [-6.713, 2.459, -12.65], [-5.86, 5.376, -12.586], [-10.956, 5.14, -12.348], [-12.437, 3.298, -11.964], [-0.3, 0.244, -11.941], [-1.873, 2.066, -11.898], [-8.08, 4.344, -11.837], [-10.774, 1.591, -11.598], [-7.352, 0.695, -11.179], [-4.841, 3.452, -11.043], [-3.747, 5.979, -10.602], [-0.295, 4.684, -9.724], [-8.558, 4.404, -9.417], [-6.758, 2.53, -9.426], [-2.446, 3.105, -9.445], [-10.796, 3.09, -9.366], [-4.124, 5.87, -7.658], [-0.063, 0.077, -7.424], [-8.508, 0.08, -7.391], [-10.673, 1.478, -7.402], [-2.156, 1.545, -7.394], [-6.282, 1.333, -7.292], [-8.496, 4.501, -5.309], [-4.248, 4.501, -5.309], [-12.744, 4.501, -5.309], [-10.62, 2.953, -5.309], [-6.372, 2.953, -5.309], [-2.124, 2.953, -5.309], [-8.496, 0.047, -3.186], [-10.62, 1.5, -3.186], [-4.248, 0.047, -3.186], [-6.372, 1.5, -3.186], [-12.744, 0.047, -3.186], [-2.124, 1.5, -3.186], [-8.496, 4.501, -1.062], [-4.248, 4.501, -1.062], [-12.744, 4.501, -1.062], [-10.62, 2.953, -1.062], [-6.372, 2.953, -1.062], [-2.124, 2.953, -1.062], [-8.496, 0.047, 1.062], [-10.62, 1.5, 1.062], [-4.248, 0.047, 1.062], [-6.372, 1.5, 1.062], [-12.744, 0.047, 1.062], [-2.124, 1.5, 1.062], [-8.496, 4.501, 3.186], [-4.248, 4.501, 3.186], [-12.744, 4.501, 3.186], [-10.62, 2.953, 3.186], [-6.372, 2.953, 3.186], [-2.124, 2.953, 3.186], [-8.496, 0.047, 5.309], [-10.62, 1.5, 5.309], [-4.248, 0.047, 5.309], [-6.372, 1.5, 5.309], [-12.744, 0.047, 5.309], [-2.124, 1.5, 5.309], [-8.497, 4.44, 7.344], [-10.657, 2.969, 7.421], [-0.033, 4.516, 7.443], [-6.332, 2.946, 7.452], [-4.244, 4.532, 7.461], [-2.155, 2.947, 7.468], [-8.541, 6.053, 9.369], [-0.048, 0.154, 9.502], [-6.406, 1.438, 9.545], [-10.628, 1.536, 9.558], [-4.253, 0.029, 9.641], [-2.166, 1.559, 9.658], [-8.448, 4.563, 11.474], [-4.273, 4.253, 11.614], [-10.68, 3.182, 11.55], [-12.78, 4.708, 11.651], [-6.444, 2.771, 11.75], [-1.962, 2.924, 11.907], [-8.766, 0.261, 13.539], [-4.986, 5.112, 13.961], [-11.917, 5.462, 14.046], [-2.28, 0.156, 14.234], [-6.001, 1.576, 14.18], [-10.977, 2.882, 14.201], [-7.386, 4.181, 14.452], [-1.707, 2.317, 14.535], [-3.964, 1.327, 15.623], [-10.317, 1.12, 15.724], [-9.416, 4.118, 15.669], [-2.881, 4.206, 15.708], [-7.108, 0.215, 16.144], [-12.587, 3.125, 16.177], [-6.162, 3.218, 16.265], [-0.832, 0.284, 16.272], [-4.793, 5.191, 17.002], [-8.477, 2.125, 17.042], [-11.264, 5.105, 17.08], [-2.142, 2.176, 17.172], [-11.757, 1.309, 17.755], [-1.523, 4.341, 17.768], [-5.362, 1.309, 17.757], [-7.962, 4.302, 17.757], [-9.377, 0.233, 18.538], [-10.328, 3.227, 18.552], [-3.973, 3.285, 18.538], [-2.994, 0.241, 18.558], [-12.54, 5.283, 19.326], [-6.162, 5.282, 19.241], [-0.768, 2.284, 19.317], [-7.15, 2.265, 19.273], [-4.786, 1.226, 20.087], [-11.146, 1.211, 20.094], [-2.171, 4.22, 20.096], [-8.534, 4.208, 20.084], [-11.709, 3.383, 20.755], [-5.356, 3.394, 20.737], [-1.608, 0.392, 20.753], [-7.97, 0.382, 20.734], [-3.964, 5.331, 21.544], [-10.33, 5.316, 21.545], [-2.99, 2.327, 21.555], [-9.36, 2.322, 21.557], [-12.554, 1.366, 22.275], [-6.178, 1.358, 22.263], [-0.773, 4.353, 22.276], [-7.145, 4.364, 22.266], [-4.761, 3.292, 23.08], [-11.148, 3.278, 23.1], [-2.174, 0.283, 23.085], [-8.568, 0.292, 23.087], [-11.702, 5.47, 23.715], [-5.326, 5.464, 23.717], [-1.626, 2.467, 23.741], [-7.988, 2.468, 23.719], [-3.95, 1.396, 24.56], [-10.373, 1.404, 24.659], [-2.966, 4.418, 24.626], [-9.385, 4.404, 24.565]]}}], "notes_on_the_results": {"notes": ["in cells 2 and 3 the two interfaces together are rich in the semiconductor's anions, as the search could choose among a face's endings and add atoms; a real contact with fewer to draw on could have another barrier", "at electron barriers under 0.10 eV the Fermi level is inside r²SCAN's own conduction band, whose electrons may hold the barrier up", "in 2 of its 3 cells the two crystals have mixed, so the interface isn't abrupt: the barrier there is that of the mixed layer found, and not of the contact's own crystal and face, and the interface energy includes the heat of that reaction, as far as this thin cell and short search let it go", "the search could add or remove atoms at the chemical potentials given, as if from a reservoir, and the interface energy includes what that gained; had the two crystals been their only source, with pure elements left over or the alloy's proportions shifted, the same cells would give 1.65 J/m², or less if those elements reacted in turn"]}, "run_times": ["structure search with the learned potential PET-MAD, 4 runs (94 to 172 atoms): 417 to 1,046 s each on 16 vCPUs (AMD EPYC, Intel Xeon).", "r²SCAN relaxation in our DFT code, 3 runs (94 to 172 atoms): 94 to 252 s each on 16 vCPUs (AMD EPYC).", "r²SCAN single point in our DFT code (94 atoms): 305 s on 16 vCPUs (Intel Xeon).", "r²SCAN single point in our DFT code (172 atoms): 223 s on 60 vCPUs (AMD EPYC).", "r²SCAN single point in our DFT code (152 atoms): 146 s on 16 vCPUs (AMD EPYC)."]}